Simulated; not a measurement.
{"formula": "NaI", "space_group": "Fm-3m", "property": "the elastic constants, and the bulk, shear and Young's moduli", "method": {"name": "small strains, starting from the crystal as relaxed in PBE", "program": "our DFT code", "run_in": "PBE", "as_run": ["Our DFT code strained the relaxed crystal, in PBE."], "in_general": "The cell is strained slightly along each independent direction, its atoms are relaxed, and the elastic constants are read from the stresses, in the ground state's own method and magnetic order. The moduli are Hill's means for a dense polycrystal at 0 K. They say how a perfect crystal gives at first, and nothing of when it yields or breaks. Our DFT code, VASP or ABINIT gives the forces and stresses, and our own scripts fit the constants to them. Outside our DFT code they also relax the atoms, and they correct VASP's stress for its cutoff."}, "notes": ["Our DFT code strained the relaxed crystal, in PBE."], "structure": {"cell": {"a": 6.53}, "sites": [["Na", "4a", 0, 0, 0], ["I", "4b", 0.5, 0.5, 0.5]], "relaxed_in": "PBE", "starting_structure": "a measured one from the Crystallography Open Database"}, "values": {"bulk_modulus_in_GPa": 15, "shear_modulus_in_GPa": 8, "Young's_modulus_in_GPa": 21}, "notes_on_the_results": {"notes": ["Elastic constants in GPa (atoms relaxed under strains of about 1%): C₁₁ = 29.6, C₁₂ = 7.9, C₄₄ = 7.0.", "A polycrystal, by Hill's mean: bulk modulus 15.1 GPa, shear modulus 8.4 GPa, Young's modulus 21.2 GPa, Poisson's ratio 0.27."]}, "run_times": {"this_calculation": ["Our DFT code, PBE relaxation in a fixed cell for the elastic constants, 2 runs (2 atoms, 7×7×7 k-mesh, 1 step): 1 to 2 s each on 4 vCPUs (Intel Xeon)."]}}